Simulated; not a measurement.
{"formula": "Sr2In2O5", "space_group": "Ima2", "property": "point defect", "of": {"defect": "In vacancy", "site": ["In", "4b", 0.25, 0.5634, 0.028]}, "method": {"name": "HSE06 supercell at one k-point, with the atoms held where r²SCAN left them after a search in PBEsol, and corrected for its size", "program": "VASP 6.6.1, with our DFT code for the band gap and the permittivities, and pydefect 0.10.1 for the correction", "known_error": "This sort of defect wasn't checked systematically, but donors' levels deeper than 0.1 eV were 0.3 eV from measured ones on average, and anion vacancies' 0.5 eV; it binds localised holes less deeply than our study in r²SCAN, by up to 2 eV in the widest gaps."}, "notes": ["The remaining notes are on the crystal's structure and ground state.", "The gap of an oxide of Zn, Cd, In or tetravalent Sn in r²SCAN is often half the real one."], "caution": "Some of these results are doubtful; see the notes after them.", "structure": {"cell": {"a": 15.862, "b": 6.066, "c": 5.837}, "sites": [["Sr", "8c", 0.107, 0.025, 0], ["In", "4a", 0, 0, 0.4866], ["In", "4b", 0.25, 0.5634, 0.028], ["O", "4b", 0.25, 0.6178, 0.3858], ["O", "8c", 0.0161, 0.7442, 0.2403], ["O", "8c", 0.1385, 0.0782, 0.4436]], "relaxed_in": "r²SCAN", "starting_structure": "a measured one from the Crystallography Open Database"}, "values": {"stable_charges": null, "transition_levels": null}, "ground_state": {"method": "r²SCAN", "program": "our DFT code", "energy_above_hull_meV_per_atom": 46, "magnetic_order": "none"}, "notes_on_the_results": {"notes": ["Charges from +3 to −3 were calculated, in a supercell of 90 atoms whose images lie 12.2 Å apart. There, at one mean-value k-point, away from Γ, VASP relaxed 38 defect structures with PBEsol, and then, with r²SCAN, the best at each charge that the defect held. A relaxation stops, often at its first step in the second functional, once it is predicted to gain under 4 meV more in the first or 8 meV in the second, and that gain is counted. One that runs out of steps may have up to 50 meV left. The size correction (after Kumagai and Oba) uses a static permittivity of 11.4 to 15.8 by axis. Of two sites it is on the one that is lowest at a charge of −3, by 1.06 eV in PBEsol. Its other charges were started only there, and on another site its levels may differ.", "VASP then ran HSE06 on seven of the defect's structures and on the perfect cell, with the atoms held. Those are the states that were stable in r²SCAN or might become so, and the hybrid hasn't tested any other charge. The valence-band top is the perfect cell's highest level, moved by r²SCAN's step from its k-point to the true top, and the gap of 2.3 eV is HSE06's by our DFT code.", "Its levels in HSE06 aren't settled, since not every run finished soundly.", "Counting from the valence-band top, the study from r²SCAN's energies, in the same gap, has (+1/0) at 0.08 eV; (0/−2) unsettled at 1.05 eV; (−2/−3) at 1.45 eV. That study's energy at a charge of −2 isn't plain r²SCAN's, whose self-interaction tends to spread a carrier. The trapped hole's energy is taken from its orbital, as calculated in the same structure without that carrier. Not all of that study's levels are settled.", "These further numbers aren't settled. By HSE06's own states, at +2, +1, 0, −1, −2 and −3, (+1/0) lies 0.18 eV above the valence-band top, the metastable (−2/−3) lies 1.11 eV above the valence-band top and (0/−3) lies 1.01 eV below the conduction-band bottom."]}, "run_times": {"this_property": ["Our DFT code, r²SCAN single point (18 atoms, 32 k-points): 14 s on 4 vCPUs (Intel Xeon 6975P-C).", "Our DFT code, HSE06 single point (18 atoms, 64 k-points): 2.0 min on 16 vCPUs (AMD EPYC).", "Our DFT code, r²SCAN single point with band energies (18 atoms, 64 k-points, bands at 4 k-points): 25 s on 4 vCPUs (Intel Xeon).", "Our DFT code, r²SCAN DFPT Γ-point phonons, permittivity and Born charges with their ground state (18 atoms, 120 k-points, further k-points of its own for the field's response): 1.8 min on 16 vCPUs (AMD EPYC).", "pydefect, finite-size charge corrections, 52 runs: 2 to 4 s each on 4 vCPUs, summing to 2.1 min.", "Its runs, timed or not, include those on the perfect crystal, and the semilocal search for the defect's structures."]}}